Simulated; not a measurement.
{"formula": "BaAuGa", "space_group": "P2_13", "property": "Raman spectrum", "method": {"name": "harmonic modes at Γ, from force constants by perturbation theory in r²SCAN", "program": "The DFT code, with our own scripts for the modes and their symmetries", "known_error": "In our tests on 8 metals, half of 23 measured Raman lines were met within 2.1%, but three were 13 to 15% off."}, "notes": ["The lines' areas aren't calculated.", "The k-points can move a metal's low modes far: in our tests a denser mesh raised one by half in one metal, and made a large imaginary one real in another.", "The values leave out spin–orbit coupling."], "caution": "Some of these results are doubtful; see the notes after them.", "values": {"lines_allowed_by_symmetry": 14, "strongest_line_cm-1": null, "strongest_line_percent_of_area": null, "strongest_line_efficiency_1e-9_per_cm_per_sr": null, "total_efficiency_1e-9_per_cm_per_sr": null, "lines": [{"frequency_cm-1": 37, "symmetry": "E", "kinetic_energy_and_motion": "Au 69%, Ga 21%"}, {"frequency_cm-1": 52, "symmetry": "A", "kinetic_energy_and_motion": "Ba 56%, Au 40%"}, {"frequency_cm-1": 57, "symmetry": "T", "kinetic_energy_and_motion": "Au 57%, Ba 27%, Ga 16%"}, {"frequency_cm-1": 67, "symmetry": "A", "kinetic_energy_and_motion": "Au 59%, Ba 39%"}, {"frequency_cm-1": 75, "symmetry": "E", "kinetic_energy_and_motion": "Ba 90%"}, {"frequency_cm-1": 76, "symmetry": "T", "kinetic_energy_and_motion": "Ba 70%, Au 28%"}, {"frequency_cm-1": 79, "symmetry": "T", "kinetic_energy_and_motion": "Ba 61%, Au 31%"}, {"frequency_cm-1": 85, "symmetry": "T", "kinetic_energy_and_motion": "Ba 77%, Au 19%"}, {"frequency_cm-1": 88, "symmetry": "A", "kinetic_energy_and_motion": "Ga 95%"}, {"frequency_cm-1": 94, "symmetry": "T", "kinetic_energy_and_motion": "Au 60%, Ga 24%, Ba 16%"}, {"frequency_cm-1": 111, "symmetry": "T", "kinetic_energy_and_motion": "Ga 57%, Au 30%"}, {"frequency_cm-1": 184, "symmetry": "T", "kinetic_energy_and_motion": "Ga 93%"}, {"frequency_cm-1": 199, "symmetry": "E", "kinetic_energy_and_motion": "Ga 77%, Au 22%"}, {"frequency_cm-1": 199, "symmetry": "T", "kinetic_energy_and_motion": "Ga 79%, Au 21%"}], "optical_modes_by_where_symmetry_allows_them": {"Raman": "3A + 3E", "Raman and infrared": "8T"}}, "structure": {"cell": {"a": 6.969}, "sites": [["Ba", "4a", 0.1133, 0.1133, 0.1133], ["Au", "4a", 0.8359, 0.8359, 0.8359], ["Ga", "4a", 0.4119, 0.4119, 0.4119]], "relaxed_in": "r²SCAN", "starting_structure": "a calculated one from the Materials Cloud three-dimensional crystals database, as copied in the data set Massive Atomic Diversity"}, "ground_state": {"method": "r²SCAN", "program": "dft", "energy_above_hull_meV_per_atom": 0, "magnetic_order": "none"}, "notes_on_the_results": {"notes": ["In r²SCAN the crystal has no gap, so any laser would be in resonance.", "A separate calculation of its harmonic spectrum, by frozen waves, found no imaginary mode at its own wavevectors."]}, "run_times": {"this_property": ["r²SCAN DFPT Γ-point phonons with their ground state (12 atoms, 250 k-points): 13 min on 16 vCPUs (AMD EPYC)."]}}